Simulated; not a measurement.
{"formula": "CsNa4Ag3F12", "space_group": "Im-3", "property": "electric field gradients and quadrupole couplings", "method": {"name": "r²SCAN", "program": "dft", "known_error": "In our tests on 74 crystals, none a known magnet or with a U, 83 quadrupole couplings lay typically 10% from the measured ones, but small ones can be far off, and in four salts with nearly degenerate d orbitals Fe's Mössbauer splittings were mostly 1.6 to 3 times too large."}, "notes": ["The gradients are for atoms at rest. Vzz is the tensor's principal value of largest size. A coupling is the size of eQVzz/h, for the isotope's tabulated quadrupole moment Q (Stone, IAEA, INDC(NDS)-0833, 2021).", "The gradients are those of the magnetic state, whose order, uneven filling of the orbitals or slight distortion can give a site a gradient or an asymmetry that the structure's symmetry forbids. Where it makes a site's atoms differ, the largest is given. An NQR line leaves out the hyperfine field of that order, which would split it.", "The remaining notes are on the crystal's structure and ground state.", "Without a U, r²SCAN can turn an insulating oxide or halide with moments into a metal.", "r²SCAN can give a metal moments that are too large, or that the real one lacks, and can choose the wrong order."], "caution": "Some of these results are doubtful; see the notes after them.", "structure": {"cell": {"a": 8.345}, "sites": [["Cs", "2a", 0, 0, 0], ["Na", "8c", 0.25, 0.25, 0.25], ["Ag", "6b", 0, 0.5, 0.5], ["F", "24g", 0, 0.1713, 0.3269]], "relaxed_in": "r²SCAN", "starting_structure": "a calculated one from the Alexandria database"}, "values": {"sites": {"Cs": {"Vzz_1e21_V_per_m2": 0.0}, "Na": {"Vzz_1e21_V_per_m2": 0.64, "asymmetry": 0.0, "Vzz_axis": "along ⟨111⟩", "isotope": "23Na", "quadrupole_coupling_size_MHz": 1.61, "highest_NQR_line_MHz": 0.803}, "Ag": {"Vzz_1e21_V_per_m2": -9.97, "asymmetry": 0.03}, "F": {"Vzz_1e21_V_per_m2": 13.8, "asymmetry": 0.1}}}, "ground_state": {"method": "r²SCAN", "program": "dft", "energy_above_hull_meV_per_atom": 10, "magnetic_order": "ferromagnetic", "kind_of_order_is_decided_in_this_method": false}, "notes_on_the_results": {"notes": ["Among the atoms of Na, Vzz lies along 4 different directions.", "At Ag and F, a coarser mesh of k-points may change the gradient by up to a quarter, or by 0.04 × 10²¹ V/m² where it is small.", "The remaining notes are on the crystal's structure and ground state.", "The magnetic order is undecided, since the lowest states are too close to rank with confidence.", "The ground state's Fermi level lies less than 0.1 eV above a gap of about 1.3 eV, with 2 electrons between them for every 20 atoms, and less than 0.1 eV below a gap of about 0.9 eV, with 1 hole between them for every 20 atoms."]}, "run_times": {"this_property": ["r²SCAN single point with electric field gradients, 2 runs (20 atoms, spin-polarised): 9 s (7×7×7 k-mesh) and 13 s (9×9×9 k-mesh) on 16 vCPUs (AMD EPYC)."]}}